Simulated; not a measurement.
{"film": "amorphous In–Sn–Zn oxide (In:Sn:Zn = 1:1:1)", "defect": "one H in an oxygen vacancy", "series": "Single H atoms in oxygen vacancies in amorphous In–Sn–Zn oxide (In:Sn:Zn = 1:1:1), from site to site", "method": "Plane-wave PAW DFT in our DFT code, at the one k-point (¼, ¼, ¼) and at the film's own fixed lattice. r²SCAN found the structures, with the middle of a smooth cutoff at 330 eV in the searches and then at 540 eV. HSE06, DD-PBE0 and HISS are single points at those structures, at 510 eV. DD-PBE0 has 1/ε∞ = 0.256 of exact exchange, by the film's calculated ε∞, and HISS is a double range-separated hybrid. An even number of electrons was relaxed without spin, and then tested for a lower magnetic state in r²SCAN, but in the hybrids only at saddles with a narrow gap. \"HSE06, relaxed\" is no single point, but has each structure converged again in HSE06. At each charge DFT relaxed starting structures about the site, and for a full shell that stayed there a learned potential proposed more. The lowest form at the site was taken, which needn't be the lowest in the cell. Where hops were searched, it then settled, step by step, into any lower minimum that it reaches with its electrons kept, either over less than 0.2 eV or, if that minimum is no hop away, by a way no higher than its lowest hop. Values are for the settled form unless they say otherwise. Only forms with the H on metal were searched, and a hydroxyl beside trapped electrons may lie lower, as one did by 1.1 eV in r²SCAN in a cell of amorphous SnO₂. Further electrons count as the defect's if a metal within 4.2 Å of the H has a good share of them, so their trap may be a new bond beside it. Some starts at −1 moved metals, an O or the H by 1 to 3 Å to make room for one, and how fast such a form arises is unknown. The learned potential followed up only the first round of those starts, and only where that gave a new or lower form. A formation energy has the Fermi level at the conduction edge, counts O from ½O₂ and H from ½H₂ at rest, and has Kumagai and Oba's correction for a charge's images. A level (q/q′) is the Fermi level at which those charges tie. Levels are counted from the same method's conduction edge in the perfect cell, with its atoms at rest, so a negative one is in the gap and a positive one in the band. That edge is at Γ, from a 2×2×2 mesh. Electrons that spread over more than a quarter of the atoms are the band's, and give no value. Atoms' shares and charges, lengths and harmonic wavenumbers are r²SCAN's. A free energy adds the ideal gas and three modes for each atom that comes or goes, and no other change in the film's vibrations or edges. To see whether the glass itself had relaxed, each full shell's form was undone, with any missing O put back in the best of up to 25 holes. A form one hop away wasn't, and may include such a gain. It's the end of one of the lowest few hops, and others may end lower. A metal counts as bonded to O and to H within 2.65 and 2.45 Å for In, 2.6 and 2.35 Å for Sn and 2.5 and 2.25 Å for Zn. A bond to O is broken or made if it passes that by 0.15 Å on both sides. Coordinates are in Å from the O, the vacant site, the H or the middle of two H.", "film's_making": "The film is modelled by 6 cubic and periodic cells of 150 atoms, with no surface and no hydrogen of their own. They're fully oxidised (In at +3, Sn at +4, Zn at +2), so no cation dopes them, and they have no carriers. A learned potential cooled each from a melt, at 30 K/ps from 1,900 to 700 K, at no pressure. Its cations began mixed at random, and cells so small can't show whether they would separate. 1 more of this film's cells was dropped for beginning to crystallise. r²SCAN relaxed the cells to zero pressure, though a cube keeps a shear stress, mostly of 1 to 2 GPa, and aged them: it put a vacancy (neutral, and +2) or a proton at each O, or a hydride beside each metal atom, relaxed, undid that and relaxed again, and kept forms that were over 0.04 eV lower with no O–O or metal–metal bond. A wider search can still find lower ones. A sputtered or ALD film isn't made so, and its structure may differ.", "known_errors": "A random sample of defects was repeated, across some tens of amorphous oxides of In or Sn with various other cations. At the same structures, 34 r²SCAN levels differed in VASP by 0.03 eV, and 70 formation energies by 0.05 (root mean squares; 2 and 4% of the gap). From each method's conduction edge, 136 levels lay on average 0.53 eV higher in r²SCAN than in the RPA with G₀W₀'s edge, and 0.38 higher in HSE06 (20 and 14% of G₀W₀'s gap). DD-PBE0's and HISS's differed from the RPA's by 2 and 4% of it (root mean squares), though their gaps are 19 and 23% wider. None of those was a one-electron level, or that of a hydroxyl's own search. The following tests are of the same methods in amorphous In–Ga–Zn oxides, and not in this film. At 34 sites r²SCAN's search was repeated with twice the effort and another seed. Of their 60 forms, 49 kept their energy within 0.05 eV. Seven came out lower, by up to 0.4 eV (about 30% of r²SCAN's gap), and four higher, by up to 0.75. Forms in five compositions were relaxed again in cells eight times as large, in r²SCAN at the lower cutoff and with no new search. Some bare vacancies then gave their electrons to the band, and fell by 0.4 to 1.5 eV (30% of r²SCAN's gap or more), so the small cell can hold forms that a film wouldn't. They were all three neutral ones whose filled level lay within 0.3 eV of the conduction edge, three of 13 from there to 0.7, and seven of nine at +1 within 0.6, but none of 13 deeper forms. With electrons kept at the defect, 39 levels moved by 0.05 eV (root mean square; 4% of that gap), and 81 formation energies by 0.06, but 20 others, in which more than five atoms move over 0.5 Å, by 0.18 (15%). Those tests were made before starts that rearrange the film were added at −1. With about twice the starts, that form's energy then stayed within 0.05 eV at 11 of 16 sites, fell at two, by up to 0.7 eV (about half of r²SCAN's gap), and rose at three, by up to 0.5. In cells eight times as large, 20 forms with two electrons trapped beside one H were relaxed again too. Five of the nine whose filled level lay over r²SCAN's conduction edge or within 0.3 eV of it gave them to the band, but none of 11 deeper ones. With their electrons kept, their levels moved by 0.05 eV (root mean square; 3% of r²SCAN's gap).", "lab_check": "Nothing that this method gives for defects in this film has been checked against measurements. Against six measured amorphous oxides with Sn or Mg, HSE06's gaps were on average 31% too narrow, and HISS's and DD-PBE0's 12 and 15% off (root mean squares). What follows is of the same method in oxides of In, Ga and Zn alone. We found no measured thermodynamic level or formation energy of this defect in an amorphous film, so those and their trends with composition are unchecked. In crystalline ZnO, r²SCAN makes H on an O site a shallow donor, as is observed. Five of hydrogen's harmonic wavenumbers in crystalline ZnO and In₂O₃ were 5.3% from measured ones in r²SCAN (root mean square, with the stretches' anharmonicity taken out), which just misses our bar of 5%. This defect's two were 8% low and 5% high. HSE06's gap of amorphous InGaZnO₄ is 21% under measured ones, and DD-PBE0's and HISS's are 8 to 9% over.", "cell": {"atoms": "In20 Sn20 Zn20 O90", "side_Å": 12.47, "film's_density_g/cm³": 6.49}, "site": "cell 5, site 131 (InSn2), an O that was chosen at random, apart from its cell's others", "that_O_in_the_perfect_film": {"its_metals_(and_how_many_O_each_has)": "Sn at 2.04 Å (6 O), Sn at 2.07 Å (6 O), In at 2.15 Å (5 O)", "Bader_charge_e": -1.3, "electron's_potential_energy_over_the_mean_at_O_eV": 0.18, "atoms_within_3.5_Å_xyz": "O 0.00 0.00 0.00; Sn 0.75 0.58 1.80; Sn 0.25 0.76 -1.91; In -0.34 -2.04 -0.58; O -1.74 0.07 -2.03; O 0.70 -1.26 -2.34; O -1.01 1.60 2.11; O 2.65 -0.01 1.08; O -0.57 2.59 -1.32; O 1.45 2.40 0.99; O 1.25 -2.61 0.72; O 2.34 0.98 -1.64; O 0.04 -0.96 2.90; Zn -0.82 3.06 0.61; O -2.38 -2.31 -0.10; Zn -2.77 1.57 -1.39"}, "cell's_gap_eV": {"r²SCAN": 1.17, "HSE06": 2.24, "DD-PBE0": 2.99, "HISS": 3.19, "HSE06, relaxed": 2.33}, "calculated_static_permittivity_in_the_correction": 15.0, "charges": [{"charge": "+1", "starting_structures": "26", "hydrogen_is": "H on metal", "hydrogen": [{"nearest_O_Å": 2.598, "its_metals": "Sn at 1.88 Å (5 O), Sn at 2.34 Å (5 O), In at 2.36 Å (4 O)", "Bader_charge_e": -0.49}], "from_the_chosen_site_Å": 0.25, "film's_change": {"furthest_move": "In by 1.09 Å", "move_over_0.5_Å": "3 In and 4 O", "bonds_broken": "3 In–O", "bonds_made": "5 In–O and 1 Zn–O"}, "atoms_within_3.5_Å_xyz": "H 0.00 0.00 0.00; Sn 0.75 0.55 1.64; Sn 0.32 0.68 -2.21; In -0.40 -2.20 -0.76; O 0.84 -1.25 -2.11; O -1.04 1.52 1.88; O 2.54 -0.12 0.77; O -1.64 -0.11 -2.20; O -0.08 -1.00 2.65; O 1.43 2.37 0.81; O -0.57 2.40 -1.51; O 1.16 -2.74 0.61; Zn -0.90 3.00 0.41; O 2.33 1.06 -1.86; O -2.41 -2.27 -0.18", "H's_wavenumbers_cm⁻¹": [1340, 826, 626], "formation_energy_eV": {"r²SCAN": 2.75, "HSE06": 2.73, "DD-PBE0": 3.07, "HISS": 3.37, "HSE06, relaxed": 2.77}, "of_which_the_images'_correction_in_r²SCAN_eV": 0.09, "to_add_for_a_free_energy_eV": {"note": "Those two gases can't be in equilibrium together. In H₂, water sets a far lower potential for O, which wasn't calculated."}}, {"charge": "0", "starting_structures": "10, of which 6 gave electrons to the conduction band", "hydrogen_is": "H on metal", "hydrogen": [{"nearest_O_Å": 2.648, "its_metals": "Sn at 1.85 Å (5 O), In at 2.17 Å (4 O)", "Bader_charge_e": -0.47}], "trapped_electrons": {"of_the_highest_filled_level": "Sn with 4 O has 30% (and gains 0.66 e)"}, "from_the_chosen_site_Å": 0.44, "film's_change": {"furthest_move": "O by 3.41 Å", "move_over_0.5_Å": "5 O, 1 Zn and 1 Sn", "bonds_broken": "2 Sn–O and 3 Zn–O", "bonds_made": "4 In–O, 2 Sn–O and 2 Zn–O"}, "trapped_electrons'_Kohn–Sham_level_eV": {"r²SCAN": -0.25, "HSE06": -0.84, "DD-PBE0": -1.56, "HISS": -1.49, "HSE06, relaxed": -0.83}, "formation_energy_eV": {"r²SCAN": 5.44, "HSE06": 5.52, "DD-PBE0": 5.55, "HISS": 6.16, "HSE06, relaxed": 5.51}}, {"charge": "−1", "starting_structures": "121, of which 75 gave electrons to the conduction band and 11 trapped their charge elsewhere in the film", "hydrogen_is": "H on metal", "hydrogen": [{"nearest_O_Å": 2.602, "its_metals": "Sn at 1.82 Å (5 O), In at 2.09 Å (5 O)", "Bader_charge_e": -0.46}], "trapped_electrons": {"of_the_highest_filled_level": "Sn with 3 O has 28% (and gains 1.12 e)"}, "from_the_chosen_site_Å": 0.57, "film's_change": {"furthest_move": "O by 3.43 Å", "move_over_0.5_Å": "5 O, 1 Zn and 1 Sn", "bonds_broken": "2 Sn–O and 3 Zn–O", "bonds_made": "5 In–O, 2 Sn–O and 3 Zn–O"}, "atoms_within_3.5_Å_xyz": "H 0.00 0.00 0.00; Sn 0.85 0.80 1.40; In -0.34 -1.69 -1.18; O -0.93 1.82 1.61; O 1.28 -2.27 0.20; O 2.68 0.25 0.52; Sn 0.39 1.27 -2.42; O 0.31 -0.69 2.71; O 0.85 -0.79 -2.67; O -1.91 -0.02 -2.29; O 1.44 2.65 0.46; O -2.28 -2.11 -0.56; Zn -0.65 3.25 0.14", "H's_wavenumbers_cm⁻¹": [1502, 847, 656], "trapped_electrons'_Kohn–Sham_level_eV": {"r²SCAN": -0.4, "HSE06": -1.05, "DD-PBE0": -1.76, "HISS": -1.65, "HSE06, relaxed": -1.12}, "formation_energy_eV": {"r²SCAN": 5.52, "HSE06": 5.33, "DD-PBE0": 5.03, "HISS": 5.61, "HSE06, relaxed": 5.27}, "of_which_the_images'_correction_in_r²SCAN_eV": 0.05, "to_add_for_a_free_energy_eV": {"note": "Those two gases can't be in equilibrium together. In H₂, water sets a far lower potential for O, which wasn't calculated."}}], "level_(+1/−1)_from_the_conduction_edge_eV": {"r²SCAN": 1.39, "HSE06": 1.3, "DD-PBE0": 0.98, "HISS": 1.12, "HSE06, relaxed": 1.25}, "stable_charge_at_the_conduction_edge,_before_any_hop": {"r²SCAN": "+1", "HSE06": "+1", "DD-PBE0": "+1", "HISS": "+1", "HSE06, relaxed": "+1"}, "those_methods_agree_on_it": true, "formation_energy_of_this_site's_vacancy_with_no_H,_before_any_settling_elsewhere,_by_charge_eV": {"+2": {"r²SCAN": 2.66, "HSE06": 2.75, "DD-PBE0": 3.44, "HISS": 3.82}, "0": {"r²SCAN": 4.02, "HSE06": 3.94, "DD-PBE0": 4.02, "HISS": 4.64, "HSE06, relaxed": 3.91}}, "energy_of_filling_it_from_H₂,_for_each_H,_with_electrons_at_the_conduction_edge_eV": {"from charge 0 to +1": {"r²SCAN": -1.28, "HSE06": -1.21, "DD-PBE0": -0.94, "HISS": -1.27, "HSE06, relaxed": -1.13}, "from charge +2 to +1": {"r²SCAN": 0.08, "HSE06": -0.03, "DD-PBE0": -0.36, "HISS": -0.45}}, "notes": ["At charge 0, in r²SCAN, the highest filled level lies over the conduction edge or within 0.6 eV of it, so in a larger cell the band may take its electrons.", "At charge −1, a start whose charge was trapped further off, and so doesn't count as this defect's, lay 1.1 eV lower in the search.", "At charge −1, the film doesn't go back once the defect is undone, but in r²SCAN stays 1.22 eV over where it began."], "note_on_the_runs": "A run of rough relaxations has up to four, with the time of all and the steps of the longest.", "run_times": ["rough r²SCAN relaxations of a search, in our DFT code, 83 runs (150 atoms): 58 to 2,619 s each on 4 vCPUs (AMD EPYC, AMD EPYC 9755, Intel Xeon).", "relaxations with a learned potential, and not DFT, 2 runs (150 atoms): 7 to 8 s each on one shared H100.", "r²SCAN relaxation and single point, in our DFT code, 7 runs (150 atoms): 223 to 495 s each on 8 vCPUs (AMD EPYC 9755, Intel Xeon).", "single points in HSE06, DD-PBE0, HISS, with the search for lower states, in our DFT code, 5 runs (150 atoms): 36 to 156 s each on one H100.", "HSE06 relaxation and single point, in our DFT code, 5 runs (150 atoms): 23 to 53 s each on one H100.", "r²SCAN force constants by finite differences, in our DFT code, 3 runs (150 atoms): 184 to 449 s each on 8 vCPUs (AMD EPYC, AMD EPYC 9755, Intel Xeon).", "the molecule O₂ in each method, in our DFT code (2 atoms): 66 s on one H200.", "the molecule H₂ in each method, in our DFT code (2 atoms): 73 s on one H200.", "single points in r²SCAN, HSE06, DD-PBE0, HISS, with the search for lower states, in our DFT code (150 atoms): 4,268 s on 32 vCPUs (Intel Xeon).", "single points in HSE06, with the search for lower states, in our DFT code (150 atoms): 640 s on 32 vCPUs (AMD EPYC)."]}